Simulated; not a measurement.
{"formula": "BaIn2O4", "space_group": "P2_1/c", "property": "point defect", "of": {"defect": "Sn on In's site", "site": ["In", "4e", 0.0821, 0.2433, 0.1864]}, "method": {"name": "DD-RSH-CAM supercell at one k-point, with the atoms relaxed from where r²SCAN left them after a search in PBEsol, and corrected for its size, with r²SCAN's changes of energy in a larger supercell of 224 atoms", "program": "VASP 6.6.1, with our DFT code for the band gap and the permittivities, and pydefect 0.10.1 for the correction", "known_error": "Seventeen donors' levels were 0.19 eV from measured ones on average, but the six deeper than 0.1 eV were 0.4 off and the worst 1.7; those tests had no larger supercell and no relaxation in the hybrid."}, "notes": ["Only the nearest neighbours are listed, so longer bonds may be left out. An element's sites are numbered in the order in which the structure lists them.", "The remaining notes are on the crystal's structure and ground state.", "The gap of an oxide of Zn, Cd, In or tetravalent Sn in r²SCAN is often half the real one."], "caution": "Some of these results are doubtful; see the notes after them.", "values": {"host_band_gap_eV": 3.91, "stable_charges": [1, 0], "transition_levels": [{"charges": "+1/0", "above_valence_band_eV": 3.91, "below_conduction_band_eV": 0.0, "kind": "shallow donor"}]}, "structure": {"cell": {"a": 10.424, "b": 5.847, "c": 14.478, "beta": 110.06}, "sites": [["Ba", "4e", 0.0799, 0.2438, 0.4384], ["Ba", "4e", 0.2461, 0.7436, 0.3092], ["In", "4e", 0.0821, 0.2433, 0.1864], ["In", "4e", 0.2729, 0.7496, 0.5701], ["In", "4e", 0.3784, 0.2457, 0.6929], ["In", "4e", 0.4445, 0.2462, 0.4462], ["O", "4e", 0.0089, 0.0175, 0.2677], ["O", "4e", 0.0914, 0.6948, 0.4463], ["O", "4e", 0.1881, 0.0419, 0.6149], ["O", "4e", 0.2155, 0.5069, 0.6543], ["O", "4e", 0.2833, 0.2025, 0.8168], ["O", "4e", 0.367, 0.5755, 0.9803], ["O", "4e", 0.419, 0.0523, 0.065], ["O", "4e", 0.4614, 0.5958, 0.1917]], "relaxed_in": "r²SCAN", "starting_structure": "a calculated one from the Materials Project"}, "ground_state": {"method": "r²SCAN", "program": "our DFT code", "energy_above_hull_meV_per_atom": 20, "magnetic_order": "none"}, "notes_on_the_results": {"notes": ["Charges from +1 to −1 were calculated, in a supercell of 112 atoms whose images lie 11.7 Å apart. There, at one mean-value k-point, away from Γ, VASP relaxed 58 defect structures with PBEsol, and then, with r²SCAN, the best at each charge that the defect held. A relaxation stops, often at its first step in the second functional, once it is predicted to gain under 4 meV more in the first or 8 meV in the second, and that gain is counted. One that runs out of steps may have up to 50 meV left. The size correction (after Kumagai and Oba) uses a static permittivity of 16 to 33 by axis. Each of three sites of In had its own search through the charges. The numbers here are for the site In1, on which the defect costs least in r²SCAN, to within 0.05 eV, at a charge of +1. Of the four sites that In has, only three were calculated.", "VASP then relaxed the perfect cell and two of the defect's structures in DD-RSH-CAM, on the same lattice. The perfect cell's atoms moved by up to 0.10 Å, which gained 0.21 eV, and the defect's structures were given the same moves beforehand. The valence-band top is the perfect cell's highest level, moved by r²SCAN's step from its k-point to the true top. The gap of 3.91 eV is DD-RSH-CAM's by our DFT code on r²SCAN's structure, plus the 0.16 eV by which relaxing widened it at the cell's k-point. DD-RSH-CAM's share of exact exchange falls from 100% at short range to 23% at long range, which is the inverse of the crystal's electronic permittivity, and is half way between at 0.3 Å.", "With r²SCAN, VASP also relaxed the states that are stable or nearly so in a larger supercell, of 224 atoms whose images lie 14.7 Å apart, and corrected them likewise. That changed their energies by 0.00 eV at +1. DD-RSH-CAM wasn't run in that cell, and its energies at those charges are given the same changes.", "As the Fermi level rises through the gap, the defect's charge goes from +1 to 0. (+1/0) is shallow: no deeper state of its electron was found, and a hydrogen-like model with a calculated band mass of 0.29 free-electron masses binds it by under 0.01 eV. No negative state was found to be stable in the gap.", "Counting from the valence-band top, the study from r²SCAN's energies, in HSE06's gap of 2.7 eV, has (+1/0) shallow, under 0.01 eV from the conduction-band bottom by a hydrogen-like model.", "At a charge of +1, it has 6 O at 2.00 to 2.23 Å, where In had 6 O at 2.08 to 2.35 Å.", "In DD-RSH-CAM some of the charge is in a band at a charge of 0, so that state is left out.", "The defect's own relaxation in DD-RSH-CAM gained 0.03 eV at +1.", "At a charge of −1 the extra electrons spread widely from each of the search's usual starting structures that settled in PBEsol, whose conduction band lies too low. So four distorted starting structures were relaxed again at a k-point where that band lies 0.71 eV higher. None gave a settled structure with those electrons localised in the gap. A DX centre isn't ruled out.", "The levels on the other sites are only for information, and are from r²SCAN's energies in the first supercell, counted from HSE06's valence-band top. On In2 it costs 0.30 eV more in mid-gap, and has (+1/0) shallow, under 0.01 eV from the conduction-band bottom by a hydrogen-like model. On In4 it costs 0.59 eV more in mid-gap, and has (+1/0) shallow, under 0.01 eV from the conduction-band bottom by a hydrogen-like model.", "These further numbers aren't settled. A state at a charge of 0 isn't counted, since some of the charge is in a band. If it is counted, then by DD-RSH-CAM's own states, at +1 and 0, (+1/0) lies 0.16 eV inside the conduction band. The energy of so spread an electron depends on the cell. At its one k-point, the perfect crystal's lowest empty level lies 0.66 eV above the conduction-band bottom, and the electron gains up to 0.34 eV by exchange with itself.", "A shallow level's depth isn't the hybrid's own, since the model takes its mass and permittivity from the study in r²SCAN. In our tests on nine oxides of Zn, Cd or main-group metals, DD-RSH-CAM's gap was always wider than the measured one, by 0.7 eV on average. So this gap may be too wide, and levels may lie nearer one edge or both than is given.", "The remaining notes are on the crystal's structure and ground state.", "The crystal lies 20 meV per atom above another structure of this formula, one from OQMD in space group P2_1/m."]}, "run_times": {"this_property": ["Our DFT code, r²SCAN DFPT permittivity and Born charges with their ground state (56 atoms, 18 k-points, further k-points of its own for the field's response): 5.7 min on 16 vCPUs (AMD EPYC).", "Our DFT code, RPA@r²SCAN dielectric matrix at one q-point with its ground state (56 atoms, 2 k-points, 3,458 empty bands, 100 eV screening cutoff): 11 min on 16 vCPUs (Intel Xeon).", "Our DFT code, DD-RSH-CAM single point (56 atoms, 12 k-points): 4.3 min on 32 vCPUs (AMD EPYC).", "Our DFT code, DD-RSH-CAM's screened stand-in single point with band energies (56 atoms, 12 k-points, bands at 7 k-points): 6.8 min on 32 vCPUs (AMD EPYC).", "Our DFT code, r²SCAN single point (56 atoms, 12 k-points): 59 s on 4 vCPUs (Intel Xeon Platinum 8124M).", "Our DFT code, HSE06 single point with band energies (56 atoms, 12 k-points, bands at 7 k-points): 13 min on 32 vCPUs (Intel Xeon).", "Our DFT code, r²SCAN single point with band energies (56 atoms, 30 k-points, bands at 4 k-points): 38 s on 4 vCPUs (Intel Xeon 6975P-C).", "Our DFT code, r²SCAN DFPT Γ-point phonons, permittivity and Born charges with their ground state (56 atoms, 18 k-points, further k-points of its own for the field's response): 10 min on 16 vCPUs (AMD EPYC).", "pydefect, finite-size charge corrections, 66 runs: 2 to 4 s each on 4 vCPUs (Intel Xeon), summing to 2.5 min.", "Its runs, timed or not, include those on the perfect crystal, and the semilocal search for the defect's structures."]}}